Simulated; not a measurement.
{"formula": "Y6Ir2Ge", "space_group": "Immm", "property": "Mössbauer parameters", "of": {"nucleus": "193Ir"}, "method": {"name": "r²SCAN", "program": "dft", "known_error": "These runs use's own PAW data, which differ from the ground state's."}, "notes": ["Spin–orbit coupling is left out, which can move the gradients at and beside Ir. In our tests it moved some heavy elements' by next to nothing, and Bi's in Bi₂Se₃ by over half."], "values": {"sites": {"Ir1": {"isomer_shift_mm_per_s": 2.36, "quadrupole_splitting_mm_per_s": 6.7, "Vzz_1e21_V_per_m2": 41.3, "asymmetry": 0.56, "Vzz_axis": "along c"}, "Ir2": {"isomer_shift_mm_per_s": 2.36, "quadrupole_splitting_mm_per_s": -3.4, "Vzz_1e21_V_per_m2": -20.5, "asymmetry": 0.69, "Vzz_axis": "along b"}}, "mean_isomer_shift_mm_per_s": 2.36}, "structure": {"cell": {"a": 9.424, "b": 9.605, "c": 10.165}, "sites": [["Y", "8l", 0, 0.3017, 0.2391], ["Y", "8m", 0.1894, 0, 0.1686], ["Y", "8n", 0.2769, 0.3226, 0], ["Ir", "4g", 0, 0.1661, 0], ["Ir", "4i", 0, 0, 0.3725], ["Ge", "2b", 0, 0.5, 0.5], ["Ge", "2d", 0.5, 0, 0.5]], "relaxed_in": "r²SCAN", "starting_structure": "a guess, made by putting other elements into a known structure and scaling its cell"}, "ground_state": {"method": "r²SCAN", "program": "dft", "energy_above_hull_meV_per_atom": 95, "magnetic_order": "none"}, "notes_on_the_results": {"notes": ["The parameters are for atoms at rest. Velocities are for the γ ray of 73 keV. The splitting has the sign of eQVzz, for the ground level's tabulated quadrupole moment Q of +751 mb (Stone, IAEA, INDC(NDS)-0833, 2021). A site's number counts its element's sites in the structure's order.", "By Löwdin's projections in the DFT code, Ir1's d orbitals hold 8.11 electrons, and dxy + dx²−y² − (dxz + dyz)/2 − dz² is −0.05, with z along the axis of Vzz; Ir2's d orbitals hold 8.16 electrons, and dxy + dx²−y² − (dxz + dyz)/2 − dz² is 0.00, with z along the axis of Vzz. These counts move charge from anions to cations, so they compare only between sites with like neighbours, and to about 0.03 electron. A positive imbalance makes Vzz more positive, but uneven p orbitals, which aren't counted, often outweigh it.", "The isomer shift is against Ir metal, from the density at the nucleus by a straight line that is fitted to the measured shifts of 7 sites. So few sites make the known error itself unsure, and five of them are complex ions, which we calculated in salts of our own choice."]}, "run_times": {"this_property": ["r²SCAN single point with electric field gradients (18 atoms, 500 k-points): 4.1 min on 4 vCPUs (Intel Xeon).", "r²SCAN single point with electric field gradients on a coarser k-mesh as a check (18 atoms, 192 k-points): 1.7 min on 4 vCPUs (Intel Xeon).", "r²SCAN single point (18 atoms, 192 k-points): 30 s on 16 vCPUs (Intel Xeon).", "Together these used 31 vCPU-minutes."]}}